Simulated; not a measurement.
{"formula": "CuAsSe", "space_group": "Pnma", "property": "orbital make-up of the electronic states", "method": {"name": "r²SCAN, with Löwdin's projections of the states", "program": "our DFT code", "known_error": "In our tests on 61 crystals, our DFT code and VASP agreed within 0.05 eV on a centre and 1 point on a share nine times in ten, but another choice of orbitals often changes a share by 10 to 60% of itself, and typically moves a centre by 0.1 eV, or by 0.3 for an early metal's d and 0.7 for a metal's p."}, "notes": ["Our DFT code projects the states on free atoms' orbitals, made orthogonal by Löwdin's method, and our own script averages over energy, so counts and shares are approximate.", "A shell's centre is the mean energy of the middle 80% of its filled states, over all its element's atoms, and its marks are the means around their 10% and 90% points. Its count includes its share of the bonds, so a formally empty shell has one too.", "Energies are from the Fermi level, and states are counted down to −12 eV, or −17 for As 4s, As 4p and Se 4p. A shell may have gaps between its marks, so its centre is a mean and needn't be a level. Weight in a distant band can pull a mark far out, and the centre too.", "Densities of states are of both spins, and are converged to about 5%, except beside narrow peaks and in dips. Those at the Fermi level are averaged over about 0.1 eV, so beside a steep edge they take in its tail.", "The rest of the states lies in shells that aren't named, such as most elements' outer s, or in no orbital, as between the atoms. Most metals' empty p shells aren't projected on, so their neighbours' counts and shares take in part of that weight.", "These states are calculated without spin–orbit coupling, which would split Se 4p.", "The remaining notes are on the crystal's structure and ground state.", "r²SCAN puts Cu's and Ag's filled d levels too high, so such a compound's gap is typically 0.6 to 1.1 eV too narrow, and can close."], "values": {"filled_shells": {"Cu 3d": {"electrons_per_atom": 9.7, "centre_eV": -2.77, "lower_mark_eV": -4.4, "upper_mark_eV": -1.6}, "As 4s": {"electrons_per_atom": 1.7, "centre_eV": -11.82, "lower_mark_eV": -15.2, "upper_mark_eV": -5.7}, "As 4p": {"electrons_per_atom": 3.2, "centre_eV": null, "lower_mark_eV": null, "upper_mark_eV": -1.6}, "Se 4p": {"electrons_per_atom": 4.6, "centre_eV": -4.18, "lower_mark_eV": -6.4, "upper_mark_eV": -1.2}}, "states_at_the_fermi_level_per_eV_per_atom": 0.089, "mean_states_per_eV_per_atom_in_ranges_from_the_fermi_level": {"−1.5 to 0 eV": 0.43, "−0.3 to 0 eV": 0.1, "0 to 0.3 eV": 0.11, "0 to 1.5 eV": 0.3}, "shares_at_the_fermi_level_percent": {"As 4p": 42, "Se 4p": 26, "Cu 3d": 18, "As 4s": 6, "the rest": 7}, "states_at_the_fermi_level_per_eV_per_atom_of_its_element": {"Cu 3d": 0.049, "As 4s": 0.016, "As 4p": 0.11, "Se 4p": 0.07}}, "structure": {"cell": {"a": 11.752, "b": 3.922, "c": 5.579}, "sites": [["Cu", "4c", 0.1681, 0.25, 0.0874], ["As", "4c", 0.0154, 0.25, 0.3589], ["Se", "4c", 0.3328, 0.25, 0.3414]], "relaxed_in": "r²SCAN", "starting_structure": "a calculated one from the Materials Project"}, "ground_state": {"method": "r²SCAN", "program": "our DFT code", "energy_above_hull_meV_per_atom": 0, "magnetic_order": "none"}, "notes_on_the_results": {"notes": ["Part of As 4p lies far down, among the s bands, which pull its lower mark down to −9.5 eV, and can pull its centre too, which comes out at −4.62 eV, so neither is given as a value.", "Within 1.5 eV of the Fermi level the density of states, per eV and atom and averaged over about 0.1 eV, is highest (0.95) at the lower end of that range. Within 1.5 eV of the Fermi level it is lowest (0.068) at +0.05 eV."]}, "run_times": {"this_property": ["Our DFT code, r²SCAN single point with density of states (12 atoms, 189 k-points, 1,224-point k-mesh for the density of states): 43 s on 16 vCPUs (AMD EPYC)."]}}